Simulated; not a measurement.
{"formula": "NaNdS2", "space_group": "R-3m", "property": "surface energy and band edges", "of": {"face": "(0 0 0 1)", "termination": "half a plane of Na, with S at 1.76 Å beneath it as cut"}, "method": {"name": "r²SCAN on a slab, with HSE06 for the band edges that are marked so", "program": "our DFT code", "known_error": "In our tests on ten faces, ionisation energies were on average 0.4 eV off in HSE06 and 0.8 in r²SCAN, and up to 1.1 and 1.7 too low (MgO), and seven faces' affinities 0.3 and 0.4 eV off on average, and up to 0.9 and 1.2; the surface energy is untested."}, "notes": ["The cut leaves half of one plane on each side, and a face that ends in a whole plane can have very different values.", "The cut breaks 20.4 Na–S (2.96 Å) bonds per nm², for the two new faces together.", "The band edges leave out the 4f levels of Nd, which may really lie in the gap and set the ionisation energy or the affinity.", "The slab is bare and stoichiometric. A learned potential (PET-OMat) chose its cut and starting positions, from which r²SCAN relaxed it, with its middle held. A reconstruction may have been missed.", "The remaining notes are on the crystal's structure and ground state.", "Nd is calculated as trivalent, with its 4f electrons held in the core, so their moment and levels are left out. Its PAW file is pslibrary's, regenerated with an added f projector that was set by agreement with VASP.", "The gap in r²SCAN is usually too narrow, but the 4f levels that are left out, above all Pr's and Tb's, can really lie inside a wide gap, and make the real one narrower still."], "caution": "The crystal's structure or ground state is in some doubt; see the notes after the results.", "values": {"surface_energy_J_per_m2": 0.5, "ionisation_energy_eV": 3.83, "electron_affinity_eV": 1.3, "ionisation_energy_hse06_eV": 4.21, "electron_affinity_hse06_eV": 1.14, "gap_at_face_eV": 2.53, "tensile_surface_stress_averaged_over_directions_N_per_m": -0.6, "outer_atoms_move_out_from_slab_middle_A": {"Na": -0.44}}, "structure": {"cell": {"a": 4.123, "c": 19.941}, "sites": [["Na", "3a", 0, 0, 0], ["Nd", "3b", 0, 0, 0.5], ["S", "6c", 0, 0, 0.2452]], "relaxed_in": "r²SCAN", "starting_structure": "a calculated one from the Materials Project", "slab": {"atoms": 24, "thickness_A": 19.9, "surface_cell": {"a": 4.12, "b": 7.14, "gamma": 90.0}}}, "ground_state": {"method": "r²SCAN", "program": "our DFT code", "energy_above_hull_meV_per_atom": 0, "magnetic_order_without_4f_moments": "none"}, "notes_on_the_results": {"notes": ["The remaining notes are on the crystal's structure and ground state.", "Only estimates put some other structures of this formula higher, so one may still be lower. They rest partly on a stored DFT result in VASP's r²SCAN, shifted by a fit to the scale of our DFT code's r²SCAN, and partly on a structure that a learned potential relaxed, and DFT didn't."]}, "run_times": {"this_property": ["The learned potential PET-OMat, first guess at the structure, which DFT may not use (4 atoms): 9 s on 4 vCPUs (AMD EPYC).", "The learned potential PET-OMat, screening and relaxations of candidate slabs, 3 runs (at most 128 atoms): from 21 s (1 face) to 2.5 min (13 faces) on 16 vCPUs (AMD EPYC), summing to 3.5 min.", "Our DFT code, r²SCAN relaxation in a fixed cell, 6 runs (cell with vacuum): from 10 s (24 atoms, 12 k-points, 3 steps) to 61 s (32 atoms, 6 k-points, 4 steps) on 16 vCPUs (Intel Xeon), summing to 2.9 min.", "Our DFT code, r²SCAN single point, 10 runs: from 9 s (4 atoms, 135 k-points) to 47 s (28 atoms, 15 k-points, cell with vacuum) on 4 vCPUs (Intel Xeon), summing to 4.0 min.", "Our DFT code, r²SCAN single point, 2 runs (9 k-points, cell with vacuum): 20 s (32 atoms) and 22 s (48 atoms) on 16 vCPUs (Intel Xeon).", "Our DFT code, r²SCAN single point with band energies, 3 runs (cell with vacuum): from 29 s (24 atoms, 15 k-points, bands at 26 k-points) to 57 s (48 atoms, 9 k-points, bands at 20 k-points) on 16 vCPUs (Intel Xeon), summing to 1.9 min.", "Our DFT code, r²SCAN single point with band energies (4 atoms, 108 k-points, bands at 1 k-point): 8 s on 4 vCPUs (Intel Xeon).", "Our DFT code, HSE06 single point with band energies (4 atoms, 108 k-points, bands at 2 k-points): 27 s on 16 vCPUs (Intel Xeon).", "Our DFT code, HSE06 single point, 3 runs (cell with vacuum): from 91 s (16 atoms, 6 k-points) to 14 min (32 atoms, 4 k-points) on 16 vCPUs (Intel Xeon), summing to 20 min.", "Together these used 8.1 vCPU-hours.", "These runs were for 3 cuts of its faces together."]}}